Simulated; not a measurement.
{"formula": "Mg3HfZr12", "space_group": "P4/mmm", "property": "plasma frequency and Fermi velocity", "method": {"name": "r²SCAN", "program": "The DFT code and BoltzTraP2 26.3.1", "known_error": "In our tests on 28 metals, its plasma frequencies missed the measured ones by 13% in the median and were mostly too high, most of all in the magnets Fe and FeSn, at 1.7 and 2.6 times the measured."}, "notes": ["BoltzTraP2 interpolated the bands from 396 irreducible k-points. The sums over the Fermi surface are at 300 K, without spin–orbit coupling. The plasma frequency is Drude's, unscreened. All electrons are taken to have one mean free path λ, which isn't calculated. Correlations that make electrons heavier are left out."], "values": {"plasma_frequency_eV": 2.41, "rms_fermi_velocity_1e5_m_per_s": 2.18, "resistivity_times_mean_free_path_1e-16_ohm_m2": 20.2, "lowest_plasma_frequency_eV": 2.02, "highest_plasma_frequency_eV": 2.59, "resistivity_times_mean_free_path_along_best_axis_1e-16_ohm_m2": 17.0, "resistivity_times_mean_free_path_along_worst_axis_1e-16_ohm_m2": 32.3}, "structure": {"cell": {"a": 4.501, "c": 17.924}, "sites": [["Mg", "1a", 0, 0, 0], ["Mg", "2g", 0, 0, 0.2485], ["Hf", "1b", 0, 0, 0.5], ["Zr", "1c", 0.5, 0.5, 0], ["Zr", "1d", 0.5, 0.5, 0.5], ["Zr", "2h", 0.5, 0.5, 0.2462], ["Zr", "4i", 0, 0.5, 0.1247], ["Zr", "4i", 0, 0.5, 0.3757]], "relaxed_in": "r²SCAN", "starting_structure": "a calculated one from the Alexandria database"}, "ground_state": {"method": "r²SCAN", "program": "dft", "energy_above_hull_meV_per_atom": 57, "magnetic_order": "none"}, "notes_on_the_results": {"notes": ["The plasma frequency is 2.59 eV in the ab plane and 2.02 along c, with a root mean square of 2.41. On their own k-mesh, these sums have 1.06 states per eV and atom at the Fermi level.", "The resistivity times λ is 17.0 × 10⁻¹⁶ Ω m² in the ab plane and 32.3 along c, with a harmonic mean of 20.2."]}, "run_times": {"this_property": ["r²SCAN single point with band energies, 7 runs (16 atoms, 144 k-points): from 11 s (bands at 33 k-points) to 46 s (bands at 396 k-points) on 16 vCPUs (AMD EPYC), summing to 3.7 min.", "BoltzTraP2, band interpolation and Boltzmann transport, 4 runs (16 atoms): from 3 s (17 bands, 33 irreducible k-points) to 5 s (18 bands, 396 irreducible k-points) on 4 vCPUs (AMD EPYC), summing to 16 s.", "Together these used 60 vCPU-minutes."]}}